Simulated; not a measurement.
{"formula": "Mg3Au2Al7", "space_group": "R-3m", "property": "electric field gradients and quadrupole couplings", "method": {"name": "r²SCAN", "program": "dft", "known_error": "These runs use's own PAW data, which differ from the ground state's."}, "notes": ["The gradients are for atoms at rest. Vzz is the tensor's principal value of largest size. A coupling is the size of eQVzz/h, for the isotope's tabulated quadrupole moment Q (Stone, IAEA, INDC(NDS)-0833, 2021). A site's number counts its element's sites in the structure's order.", "Spin–orbit coupling is left out, which can move the gradients at and beside Au. In our tests it moved some heavy elements' by next to nothing, and Bi's in Bi₂Se₃ by over half."], "values": {"sites": {"Mg1": {"Vzz_1e21_V_per_m2": 0.44, "asymmetry": 0.0, "isotope": "25Mg", "quadrupole_coupling_size_MHz": 2.13, "highest_NQR_line_MHz": 0.639}, "Mg2": {"Vzz_1e21_V_per_m2": -0.15, "asymmetry": 0.0, "isotope": "25Mg", "quadrupole_coupling_size_MHz": 0.738, "highest_NQR_line_MHz": 0.221}, "Au": {"Vzz_1e21_V_per_m2": -18.0, "asymmetry": 0.0, "Vzz_axis": "along c", "isotope": "197Au", "quadrupole_coupling_size_MHz": 239, "highest_NQR_line_MHz": 119}, "Al1": {"Vzz_1e21_V_per_m2": -1.95, "asymmetry": 0.0, "isotope": "27Al", "quadrupole_coupling_size_MHz": 6.91, "highest_NQR_line_MHz": 2.07}, "Al2": {"Vzz_1e21_V_per_m2": 1.11, "asymmetry": 0.76, "isotope": "27Al", "quadrupole_coupling_size_MHz": 3.93, "highest_NQR_line_MHz": 1.08}}}, "structure": {"cell": {"a": 5.465, "c": 25.369}, "sites": [["Mg", "3a", 0, 0, 0], ["Mg", "6c", 0, 0, 0.1421], ["Au", "6c", 0, 0, 0.3347], ["Al", "3b", 0, 0, 0.5], ["Al", "18h", 0.1638, 0.8362, 0.2495]], "relaxed_in": "r²SCAN", "starting_structure": "a guess, made by putting other elements into a known structure and scaling its cell"}, "ground_state": {"method": "r²SCAN", "program": "dft", "energy_above_hull_meV_per_atom": 131, "magnetic_order": "none"}, "notes_on_the_results": {"notes": ["By Löwdin's projections in the DFT code, Au's d orbitals hold 9.62 electrons, and dxy + dx²−y² − (dxz + dyz)/2 − dz² is +0.11, with z along the axis of Vzz. These counts move charge from anions to cations, so they compare only between sites with like neighbours, and to about 0.03 electron. A positive imbalance makes Vzz more positive, but uneven p orbitals, which aren't counted, often outweigh it.", "The gradient at Au is less sure than the known error says. Those of linear gold(I) were 11 to 38% too small, and those of square-planar gold(III) up to 1.9 mm/s off, most of all where the measured one is near zero.", "At Mg1, Mg2, Al1 and Al2, a coarser mesh of k-points may change the gradient by up to a quarter, or by 0.04 × 10²¹ V/m² where it is small."]}, "run_times": {"this_property": ["r²SCAN single point with electric field gradients (12 atoms, 864 k-points): 46 s on 4 vCPUs (Intel Xeon).", "r²SCAN single point with electric field gradients on a coarser k-mesh as a check (12 atoms, 500 k-points): 9 s on 4 vCPUs (Intel Xeon).", "r²SCAN single point (12 atoms, 500 k-points): 18 s on 4 vCPUs (AMD EPYC).", "Together these used 4.9 vCPU-minutes."]}}